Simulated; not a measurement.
{"fragment": "Co(iPr-dad)2", "formula": "CoC16H32N4", "covered_by": "Si*, 24 in the cell, or 16.1 a nm²", "abbreviations": {"iPr-dad": "1,4-diisopropyl-1,4-diazabutadiene, C8H16N2"}, "face": "CoSi₂(111)", "about": "Part of a network of reactions for the thermal atomic layer deposition of CoSi2 on itself. The slab was cut from the crystal at rev-vdW-DF2's lattice (a = 5.349 Å), and is 10.7 Å thick, with its lowest 50% of atoms held and Si outermost. In rev-vdW-DF2 it had the lowest surface energy of 18 endings of 9 low-index faces that aren't polar, each in its smallest cell, at chemical potentials midway between those of the film's equilibria with its two neighbouring solids. In rev-vdW-DF2's tests of this slab with Cl, CO and an adatom, a finer k-mesh than the energies' moved an energy of adsorption by up to 0.02 eV (1.6%), a wider cell (where the site was the same) by 0.01 eV (1.2%), and more held layers by 0.09 eV (7.5%), where the percentages are of those energies' mean size.", "method": "Plane-wave PAW DFT in our DFT code. rev-vdW-DF2 made the structures and vibrations, from starts that learned potentials proposed, and r²SCAN+rVV10, optB88-vdW and RPBE are single points on those structures. optB88-vdW is close kin to rev-vdW-DF2, so their agreement shows little. RPBE has no dispersion, so it binds large fragments too weakly, to the slab and to each other. A star marks what is adsorbed. Energies are electronic, with no zero-point energy unless they say so. PET-MAD ran with D3 dispersion. The slab is Co48Si96, with its lowest 72 atoms held, in a cell of 1.49 nm² by 35 Å, with a dipole correction. Its k-mesh is 2×2 shifted for structures and 3×3 shifted for energies, which are extrapolated from a Gaussian smearing of 0.2 eV. Each energy had a search for lower electronic states. rev-vdW-DF2's also tested for a magnet, and the other methods have spin only where it found one. In a bond or a structure the slab's atoms are marked (s) and the layer's (l), and z is from the slab's highest atom under the layer alone. Atoms count as bonded within 1.22 times the sum of their covalent radii plus 0.1 Å, and hollows of different stacking aren't told apart. Wavenumbers are with the slab held still, so by the reduced mass the stretch of a bond to one of its atoms is too low, by up to about half where that atom is much the lighter. The layer is held still too, so the stretch of a heavy atom's bond to one of its light atoms can be several times too low. The layer serves as the surface. Its atoms stay near their places in the lowest arrangement found in which all touch the slab, and none of the slab's moves by over about 1.8 Å. Each energy is taken against that layer alone. Whatever the equation names is added to the whole layer. Whether such a layer would form, or last at a process's temperature, isn't tested here.", "the_layer_alone_in_rev-vdW-DF2": {"copies_by_their_bonds": {"Si to 1 Si": 12, "Si to 1 Co and 3 Si": 12}, "contacts_of_bonding_length_between_copies": {"Si–Si": 36}}, "known_errors": ["Against 9 binding energies of H, O and small molecules on Ru, Rh and Ir, derived from measurements, the mean absolute error was 0.33 eV (29% of the mean size) in rev-vdW-DF2, 0.49 (43%) in r²SCAN+rVV10, 0.33 (29%) in optB88-vdW and 0.29 (25%) in RPBE. In rev-vdW-DF2, all of them were too strong. RPBE's error is mostly that of NH₃ and two alkanes, which it binds too weakly or not at all. In rev-vdW-DF2, 7 differences between them of over 0.2 eV (0.61 on average) were 25% off, and 100% had the right sign. So rev-vdW-DF2 missed our pass mark (0.2 eV and 25%, with differences under 50% off and 85% right in sign). Trends between faces are barely tested. No measured case had a halogen, a precursor or a large ligand, or was on Mo or a compound.", "In all 26 whole reactions that were checked against tabulated enthalpies (of metal halides, carbonyls and RuO₄), all four methods put the way from the gaseous precursor to the film too far uphill, by a mean 1.6 to 1.9 eV a molecule (47% to 57% of the mean size). Their spread doesn't show this error, and how it's shared among the steps is unknown.", "That check is of clean faces. Among spectators only two values were checked, water's binding among O on Ru and CO's barrier to burning among O on Rh (with 0.44 of a layer, against the measured 0.5), and the mean absolute error was 0.18 eV (20% of the mean size) in rev-vdW-DF2, 0.33 (37%) in r²SCAN+rVV10, 0.18 (21%) in optB88-vdW and 0.27 (30%) in RPBE. These are too few for a pass.", "A lower arrangement may exist. A fragment that is no step's reactant has seldom had such a start.", "Of 161 random states and tops on covered faces, a search twice as long from another seed found one lower by over 0.1 eV for 29 (18%), by 1.12 eV at most, and only a higher one for 25. It found one for 1 of the 2 that had none.", "In 14 random cases with no spin in the narrower cells, VASP's r²SCAN+rVV10 gave the saddles' heights over their two ends within 0.008 eV of this program's on average (1.0% of their mean size), and 0.04 eV at worst."], "search": "The learned potential PET-MAD relaxed 112 starts, and then 96 changes to the lowest. The starts brought the free molecule down onto the layer, so a lower form may lie behind a barrier. Another learned potential relaxed the lowest again, with more starts. DFT relaxed 4 of the proposed structures.", "reaction": "Co(iPr-dad)2(g) → Co(iPr-dad)2*", "its_energy_eV": {"covered": {"rev-vdW-DF2": -1.6, "r²SCAN+rVV10": -1.66, "optB88-vdW": -1.8, "RPBE": 0.4, "range": "2.20 eV, 161% of their mean size (0.20 eV without RPBE)", "signs": "differ, but only by RPBE's"}, "clean": {"rev-vdW-DF2": -1.5, "r²SCAN+rVV10": -1.44, "optB88-vdW": -1.7, "RPBE": 0.4}}, "rise_from_the_clean_face_eV": {"rev-vdW-DF2": -0.1, "r²SCAN+rVV10": -0.22, "optB88-vdW": -0.1, "RPBE": 0.0, "range": "0.22 eV, 210% of their mean size (0.12 eV without RPBE)", "signs": "too near zero to tell"}, "in_rev-vdW-DF2": {"bonded": "C to 1 Si", "bonded_on_the_clean_face": "no bond to the slab", "bonds_to_the_slab_Å": {"C41–Si(l)": [2.05]}, "own_bonds_Å": {"C2–C6": 1.53, "C6–C8": 1.53, "Co1–N12": 1.85, "C6–N12": 1.47, "N12–C13": 1.34, "C13–C15": 1.4, "Co1–N17": 1.86, "C15–N17": 1.34, "N17–C18": 1.48, "C18–C20": 1.53, "C18–C24": 1.53, "C28–C32": 1.52, "C32–C34": 1.52, "Co1–N38": 1.93, "C32–N38": 1.48, "N38–C39": 1.3, "C39–C41": 1.46, "Co1–N43": 1.82, "C41–N43": 1.43, "N43–C44": 1.46, "C44–C46": 1.53, "C44–C50": 1.52}, "bader_charge_e": -0.17, "bader_charges_e": {"Co1": 1.02, "C2": 0.03, "C6": 0.35, "C8": 0.02, "N12": -1.05, "C13": 0.45, "C15": 0.45, "N17": -1.05, "C18": 0.34, "C20": 0.02, "C24": 0.01, "C28": 0.02, "C32": 0.33, "C34": 0.03, "N38": -1.11, "C39": 0.57, "C41": -0.14, "N43": -0.99, "C44": 0.34, "C46": 0.01, "C50": 0.02}, "work_function_eV": {"the_layer_alone": 5.13, "with_it": 3.67}, "moment_of_the_cell_μB": 0.61, "wavenumbers_cm-1": "33 39 45 49 54 59 62 72 79 83 86 99 111 118 129 136 139 160 178 199 202 217 217 228 239 244 245 251 258 260 274 283 305 316 349 370 392 400 406 423 430 448 479 488 505 512 534 557 578 598 629 674 685 727 817 820 825 835 852 873 892 898 902 903 911 915 921 928 930 935 945 997 1021 1025 1062 1079 1092 1095 1102 1109 1111 1124 1130 1141 1149 1153 1160 1164 1209 1251 1253 1262 1284 1289 1297 1299 1308 1323 1338 1340 1342 1343 1357 1358 1360 1364 1364 1380 1418 1422 1422 1424 1425 1430 1431 1433 1436 1439 1442 1445 1446 1447 1456 1457 1460 1466 1549 2762 2851 2865 2907 2932 2932 2934 2936 2937 2943 2947 2951 2959 2992 2996 2998 3000 3001 3007 3010 3011 3013 3016 3016 3021 3027 3028 3030 3036 3038 3086 3106", "structure_Å": "Co1 0.00 0.00 6.68; C2 1.98 -0.94 9.55; H3 2.50 -0.68 8.62; H4 2.49 -1.79 10.02; H5 2.03 -0.07 10.23; C6 0.52 -1.29 9.25; H7 0.51 -2.15 8.57; C8 -0.22 -1.68 10.54; H9 0.20 -2.61 10.93; H10 -0.10 -0.91 11.32; H11 -1.30 -1.83 10.37; N12 -0.13 -0.19 8.52; C13 -0.59 0.88 9.17; H14 -0.60 0.95 10.26; C15 -1.03 1.90 8.31; H16 -1.46 2.84 8.65; N17 -0.87 1.61 7.01; C18 -1.36 2.56 6.00; H19 -0.98 2.19 5.03; C20 -2.89 2.58 5.95; H21 -3.31 2.94 6.90; H22 -3.29 1.58 5.75; H23 -3.23 3.25 5.15; C24 -0.80 3.97 6.21; H25 -1.23 4.45 7.11; H26 -1.05 4.60 5.35; H27 0.30 3.96 6.32; C28 -3.13 -1.30 6.13; H29 -3.02 -0.55 6.92; H30 -4.09 -1.81 6.25; H31 -3.13 -0.79 5.16; C32 -1.99 -2.31 6.20; H33 -2.13 -3.06 5.40; C34 -1.97 -3.04 7.54; H35 -2.90 -3.62 7.66; H36 -1.12 -3.74 7.61; H37 -1.90 -2.32 8.37; N38 -0.71 -1.63 5.93; C39 0.07 -2.14 5.02; H40 -0.16 -3.10 4.53; C41 1.26 -1.38 4.66; H42 2.17 -2.02 4.66; N43 1.37 -0.23 5.50; C44 2.61 0.52 5.41; H45 2.77 0.79 4.33; C46 3.83 -0.30 5.85; H47 3.73 -0.60 6.90; H48 3.98 -1.20 5.24; H49 4.74 0.31 5.75; C50 2.53 1.83 6.18; H51 2.37 1.65 7.26; H52 3.46 2.40 6.05; H53 1.70 2.44 5.80; Si(l) 1.17 -1.09 2.63"}, "notes": ["Co(iPr-dad)2* is bound differently on the clean face (no bond to the slab), so the two faces' values are of unlike states."], "run_times": ["a search for a fragment's layers with the learned potential PET-MAD (179 atoms): 16,302 s on 16 vCPUs (Intel Xeon).", "anneals by molecular dynamics, and relaxations with a learned potential, and not DFT (168 atoms): 153 s on one shared H100.", "relaxations with a learned potential, and not DFT, 2 runs (168 to 221 atoms): 1 to 60 s each on one shared H100.", "rev-vdW-DF2 relaxation of a slab in our DFT code, 6 runs (168 to 221 atoms): 102 to 4,964 s each on 16 vCPUs (AMD EPYC, Intel Xeon).", "rev-vdW-DF2 single point on a slab in our DFT code, with a search for lower electronic states, 2 runs (168 atoms): 65 to 819 s each on 16 vCPUs (AMD EPYC).", "a search for a fragment's poses with the learned potential PET-MAD (221 atoms): 3,857 s on 16 vCPUs (Intel Xeon).", "a run of our DFT code that needed more memory (168 atoms): 401 s on 16 vCPUs (AMD EPYC).", "rev-vdW-DF2 single point on a slab in our DFT code, with a search for lower electronic states, 2 runs (168 to 221 atoms): 409 to 936 s each on 32 vCPUs (AMD EPYC, Intel Xeon).", "r²SCAN+rVV10 single point on a slab in our DFT code, with a search for lower electronic states (168 atoms): 782 s on 16 vCPUs (Intel Xeon).", "optB88-vdW single point on a slab in our DFT code, with a search for lower electronic states (168 atoms): 261 s on 16 vCPUs (Intel Xeon).", "RPBE single point on a slab in our DFT code, with a search for lower electronic states (168 atoms): 243 s on 16 vCPUs (Intel Xeon).", "rev-vdW-DF2 force constants of an adsorbate by finite differences in our DFT code, 9 runs (221 atoms): 2,506 to 7,040 s each on 16 vCPUs (AMD EPYC, Intel Xeon).", "r²SCAN+rVV10 single point on a slab in our DFT code, with a search for lower electronic states (221 atoms): 1,894 s on 32 vCPUs (Intel Xeon).", "optB88-vdW single point on a slab in our DFT code, with a search for lower electronic states (221 atoms): 687 s on 32 vCPUs (AMD EPYC).", "RPBE single point on a slab in our DFT code, with a search for lower electronic states (221 atoms): 661 s on 32 vCPUs (AMD EPYC)."]}